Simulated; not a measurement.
{"formula": "Tb2Ni3B6", "space_group": "Cmmm", "property": "Bader charges", "method": {"name": "r²SCAN, with Bader's analysis of the density", "program": "our DFT code", "known_error": "In our tests on ten compounds of lanthanides with 4f in the core, our DFT code's charge on the lanthanide was 0.03 to 0.08 e higher than VASP's, and no other element's differed by more."}, "notes": ["Sites are numbered by element in the order of the structure's list, and are given only where an element's atoms differ by 0.05 e or more.", "A Bader charge is not an oxidation state: in a salt it's usually smaller, and in an alloy it also counts how the atoms share the space.", "Our own script averages the atoms' charges, and gives any maximum of the density on a bond between two like atoms of a non-metal or metalloid to those atoms.", "Electrons between the atoms, as in an electride, count as an atom's unless the density has a maximum there.", "The remaining notes are on the crystal's structure and ground state.", "Tb is calculated as trivalent, with its 4f electrons held in the core, so their moment and levels are left out. Its PAW file is pslibrary's, regenerated with an added f projector that was set by agreement with VASP."], "caution": "The crystal's structure or ground state is in some doubt; see the notes after the results.", "values": {"mean_charges_e": {"Tb": 1.7, "Ni": -0.12, "B": -0.51}, "charges_of_unlike_sites_e": {"B1": -0.46, "B2": -0.53}, "mean_basin_volumes_Å3": {"Tb": 13.9, "Ni": 11.4, "B": 9.0}}, "structure": {"cell": {"a": 7.723, "b": 8.643, "c": 3.469}, "sites": [["Tb", "4i", 0, 0.2253, 0], ["Ni", "2c", 0.5, 0, 0.5], ["Ni", "4g", 0.2734, 0, 0], ["B", "4h", 0.1134, 0, 0.5], ["B", "8q", 0.2347, 0.3512, 0.5]], "relaxed_in": "r²SCAN", "starting_structure": "a calculated one from the Materials Project"}, "ground_state": {"method": "r²SCAN", "program": "our DFT code", "energy_above_hull_meV_per_atom": 14, "magnetic_order_without_4f_moments": "ferromagnetic", "kind_of_order_is_decided_in_this_method": false}, "notes_on_the_results": {"notes": ["The remaining notes are on the crystal's structure and ground state.", "The magnetic order is undecided, since the lowest states are too close to rank with confidence. DFT often gives a metal weak moments, outside its 4f shells, that the real one lacks, so this one's may not be real."]}, "run_times": {"this_property": ["Our DFT code, r²SCAN single point with Bader charges (11 atoms, 768 k-points, spin-polarised): 42 s on 16 vCPUs (AMD EPYC)."]}}